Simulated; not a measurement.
{"formula": "Na2Ba6Si4O15", "space_group": "P2_1/c", "property": "band gap under pressure", "method": {"name": "r²SCAN, from cells of slightly less and more volume with the shape and atoms relaxed, at 0 K", "program": "dft", "known_error": "In our tests of r²SCAN on nine mostly stiff crystals without moments, the gap's dE/d ln V was on average 1.0 eV from the measured one and its dE/dP 7 meV per GPa, though a soft crystal's error per GPa can be many times that."}, "notes": ["The remaining notes are on the crystal's structure and ground state.", "The gap in r²SCAN is typically 20 to 30% too narrow, by our tests."], "values": {"gap_slope_with_pressure_meV_per_GPa": 40.6, "gap_slope_with_log_volume_eV": -3.33, "least_direct_gap_slope_with_log_volume_eV": -3.43, "hydrostatic_bulk_modulus_GPa": 82.1}, "structure": {"cell": {"a": 9.537, "b": 7.864, "c": 11.515, "beta": 107.63}, "sites": [["Na", "4e", 0.3216, 0.2484, 0.3308], ["Ba", "4e", 0.0027, 0.505, 0.7748], ["Ba", "4e", 0.3326, 0.5213, 0.5836], ["Ba", "4e", 0.341, 0.0051, 0.5857], ["Si", "4e", 0.0363, 0.2098, 0.0096], ["Si", "4e", 0.3786, 0.7441, 0.3446], ["O", "2a", 0, 0, 0], ["O", "4e", 0.1182, 0.6914, 0.0264], ["O", "4e", 0.133, 0.2458, 0.9187], ["O", "4e", 0.1369, 0.2427, 0.1483], ["O", "4e", 0.2825, 0.5695, 0.3245], ["O", "4e", 0.2898, 0.5756, 0.8177], ["O", "4e", 0.487, 0.747, 0.487], ["O", "4e", 0.4869, 0.7369, 0.2564]], "relaxed_in": "r²SCAN", "starting_structure": "a calculated one from the Materials Project"}, "ground_state": {"method": "r²SCAN", "program": "dft", "energy_above_hull_meV_per_atom": 0, "band_gap_eV": 4.94, "magnetic_order": "none"}, "notes_on_the_results": {"notes": ["With 2% less and more volume (steps of 0.02 in ln V), and the shape and atoms relaxed, the pressure changes by +1.72 and −1.56 GPa, which is a bulk modulus of 82.1 GPa. Each 1% of volume changes a by 0.28%, b by 0.36% and c by 0.38%, and the angles too.", "The r²SCAN gap changes by +63 meV when squeezed and by −70 meV when stretched, so dE/d ln V is −3.33 eV and dE/dP is 40.6 meV per GPa.", "The least direct gap changes by +65 meV when squeezed and by −72 meV when stretched, so its dE/d ln V is −3.43 eV and its dE/dP is 41.8 meV per GPa."]}, "run_times": {"this_property": ["r²SCAN relaxation in a fixed cell, 7 runs (54 atoms, 48 k-points): from 31 s to 1.8 min (both of those: 5 steps) on 16 vCPUs, summing to 9.0 min.", "r²SCAN single point with band energies, 3 runs (54 atoms, bands at 23 k-points): from 33 s (12 k-points) to 44 s (18 k-points) on 16 vCPUs (Intel Xeon), summing to 1.9 min.", "Together these used 2.9 vCPU-hours."]}}